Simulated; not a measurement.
{"subject": "A step of wet etching: the Si–Si bond of Si(SiH₃)(OH)F–SiH₃, attacked in water by F⁻, with 3 further water molecules", "context": "The cluster is a free molecule that stands for one site of silicon, with no lattice to hold it. The etchant is met in ammonium fluoride and buffered HF. Clusters and etchants are crossed systematically, so this needn't be a workable etch, and one step's rate isn't a film's etch rate.", "cluster_smiles": "O[Si:1](F)([SiH3])[SiH3:2]", "etchant_smiles": "[F-:3]", "numbered_atoms": "1 is the centre, 2 leaves it, and 3 or an atom like it attacks. Protons on N, O, S and halogens are free to move, so the names are of the starting forms.", "total_charge": -1, "method": {"search": "A learned potential (OrbMol-v2), with a correction for the solvent that we fitted to DFT, searched at random for the complexes, intermediates and saddles, with protons passing directly or by way of the other molecules. It kept only paths on which the named etchant breaks the named bond, though a water may bind the centre too, and which leave the cluster's other bonds whole. So an attack by another of the molecules, on another bond or on a capping group may be faster. Most of that search ran on a quicker network that we taught to copy the potential, which then refined the lowest. All structures are closed shells, so no path by way of radicals, or of the solid's own electrons and holes, was searched.", "structures_and_vibrations": "B3LYP-D4 in PySCF, in a C-PCM continuum of water with SMD's radii (but at least 2 Å for metals), then converged the lowest candidates, followed each saddle downhill to both its ends by relaxations in short steps, and gave the vibrations, by differences of its forces. Its basis is def2-SVP on H to F, and def2-TZVP on heavier atoms without the main groups' f functions, with diffuse functions on N, chalcogens and halogens. Every structure, vibration and energy here is from DFT or beyond. ", "energies": "Final energies are single points by PySCF, in the def2-TZVPD basis with density fitting, in SMD's continuum of water at 25 °C, with SMD18's radii for Br and I and at least 2 Å for each metal. Elements past Kr have def2's scalar-relativistic core potentials, and there is no other relativity, no spin–orbit coupling and no counterpoise correction. The second continuum is C-PCM, with 1.2 times the van der Waals radii (1.32 Å for H, and at least 2.4 Å for metals) and no surface tensions. The values in a vacuum are on the same structures. There most ions with two or more negative charges don't bind their last electrons, which only the basis holds in. CCSD(T) is a composite estimate of its basis limit in a vacuum, with ωB97M-V's solvation energy added: Hartree–Fock in quadruple zeta, MP2's correlation extrapolated from triple and quadruple zeta (both by PySCF), and Psi4's DLPNO-CCSD(T) less its local MP2 in triple zeta, with its normal cut-offs, but for a tight one on pairs and looser ones on triples. The bases are jun-cc-pV(n+d)Z for H, B to F and Al to Cl, cc-pwCVnZ for the d block, and aug-cc-pwCVnZ less its highest diffuse shell for the heavier p block, with core potentials from Cu on. The d block's outer cores and the heavier p block's d shells are correlated, and other cores are frozen. On 14 small reactions of ours, the local approximation was 0.014 eV (0.6% of their mean size) from canonical CCSD(T) on average, and at most 0.04 eV (3%), and bound every complex a little too weakly.", "charges_and_bond_orders": "Charges, Wiberg's bond orders (both in intrinsic atomic orbitals) and frontier levels are ωB97M-V's in SMD. Atoms are numbered by their lines in that point's own structure, and angles are in degrees.", "free_energies": "A free energy adds to each method's energy the zero-point and thermal terms of a rigid rotor and harmonic oscillator, with Grimme's free-rotor entropy for soft modes, at 1 mol/L. Each state is the lowest arrangement that was found for it, with no symmetry number or entropy of conformers, so values are for one bond. Changes of conformer and of hydrogen bonds, the moves of protons away from an intermediate's centre or within the reactants' and products' complexes, and a metal's uptake of water are all taken to be fast.", "barriers_and_rates": "The barrier is the largest rise in free energy along the path, from the separate reactants, their complex, or any intermediate that is reached before that rise's top. B3LYP-D4, with estimated thermal terms, judges which minima off the path are so reached. But where such a minimum seemed deep enough to raise the barrier, and its way in lay within about 30 kJ/mol of that top, ωB97M-V at 25 °C settles it for all methods. Every method's barrier is along the path that is lowest by ωB97M-V, which needn't be its own lowest. Rates are Eyring's, with no tunnelling or recrossing. The continuum is that of pure water at 25 °C at every temperature, which is a rough stand-in for a hot or concentrated bath, and its own entropy is counted in the energy. Bringing molecules together costs a gas's entropy here, so a barrier from the separate reactants probably grows too fast with temperature, by roughly 15 kJ/mol in 100 K, and these rates give no reliable activation energy."}, "known_errors": "These calculations missed their check against measurements, in every method. On 31 measured rates of molecules in water, ωB97M-V's barriers are 13 kJ/mol (17%) off on average, which is over a hundredfold in rate. It orders 49 of 53 clearly different pairs of molecules' rates rightly, but its differences are about as far off as the measured ones are large. Against 19 etch rates of Si, Ge and their compounds, each taken as one site's barrier, it's 27 kJ/mol (30%) off, and orders only 16 of 21 clear pairs rightly, so it doesn't predict selectivities. Its 22 activation energies are 30 kJ/mol (51%) too low on average. No molecule tested an oxidation, fluoride's attack on Si, or any bond of Si or Ge but Si–O, and nothing tested HfO₂, ZrO₂, a low-k film or any III–V compound but AlN. For Si–Si and Si–H bonds, ωB97M-V's barriers are 4 kJ/mol (5%) off on average against five etch rates of silicon, in baths with no oxidant. In our own tests, three new searches in place of the one, with an earlier and less thorough way of following them up, moved 102 barriers by 4 kJ/mol (6%) on average, 13 of them by over 10, and by at most 26. Converging and vibrating the structures again in a triple-zeta basis on every atom moved 21 smaller cases' barriers by 1.2 kJ/mol (1.4%) on average, and by at most 4. The forces leave out the grid's response. Adding it, on a finer grid, moved 34 structures' free energies by 0.3 kJ/mol on average (0.4% of a typical barrier), and by at most 3.", "separate_reactants": {"about": "The zero of every level is the cluster alone at 1 mol/L, and the etchant together with its waters at 1 mol/L, each in the continuum.", "cluster": {"centre": "Si2", "centre's_charge": 1.12, "centre's_neighbours": [{"atoms": "Si2–Si5", "group": "SiH₃, which leaves", "length_ang": 2.352, "bond_order": 0.94, "charge": 0.35}, {"atoms": "Si2–O1", "group": "OH", "length_ang": 1.651, "bond_order": 0.79, "charge": -0.9, "hydrogen_bonds_accepted": 0, "angle_from_the_leaving_atom": 106}, {"atoms": "Si2–F3", "group": "F", "length_ang": 1.642, "bond_order": 0.59, "charge": -0.6, "hydrogen_bonds_accepted": 0, "angle_from_the_leaving_atom": 107}, {"atoms": "Si2–Si4", "group": "SiH₃", "length_ang": 2.356, "bond_order": 0.93, "charge": 0.33, "angle_from_the_leaving_atom": 118}], "highest_filled_eV": -9.457, "lowest_empty_eV": 0.825}, "etchant_with_its_waters": {"molecules": "F⁻ + 3 H₂O", "highest_filled_eV": -11.043, "imaginary_modes_counted_as_real_per_cm": ["44i"]}}, "mechanism": "associative: the centre takes a new group, and the bond breaks afterwards", "lowest_path_found": [{"point": "saddle 1", "what": "Between the two ends of its descents, Si2–F6 forms.", "unstable_mode_per_cm": "49i", "that_mode_mostly_changes": ["Si2–F6"], "free_energy_at_25_C_kJ_per_mol": {"ωB97M-V": 7.1, "PBE0-D3(BJ)": 17.3, "r²SCAN-D4": 8.4, "LC-ωPBE-D3(BJ)": 16.1, "CCSD(T)": 14.8, "ωB97M-V in C-PCM": 9.3}, "energy_without_thermal_terms_by_ωB97M-V_kJ_per_mol": -57.8, "centre": "Si2", "centre's_charge": 1.15, "centre's_neighbours": [{"atoms": "Si2–Si5", "group": "SiH₃, which leaves", "length_ang": 2.346, "bond_order": 0.92, "charge": 0.32}, {"atoms": "Si2–O1", "group": "OH", "length_ang": 1.666, "bond_order": 0.74, "charge": -0.92, "hydrogen_bonds_accepted": 0, "angle_from_the_leaving_atom": 118}, {"atoms": "Si2–F3", "group": "F", "length_ang": 1.688, "bond_order": 0.52, "charge": -0.64, "hydrogen_bonds_accepted": 0, "angle_from_the_leaving_atom": 99}, {"atoms": "Si2–Si4", "group": "SiH₃", "length_ang": 2.346, "bond_order": 0.92, "charge": 0.32, "angle_from_the_leaving_atom": 120}, {"atoms": "Si2–F6", "group": "F", "length_ang": 2.185, "bond_order": 0.2, "charge": -0.63, "hydrogen_bonds_accepted": 3, "angle_from_the_leaving_atom": 79}]}, {"point": "intermediate 1", "what": "an adduct", "molecules": "Si₃H₇OF₂⁻ + 3 H₂O", "free_energy_at_25_C_kJ_per_mol": {"ωB97M-V": 1.0, "PBE0-D3(BJ)": 8.4, "r²SCAN-D4": 1.8, "LC-ωPBE-D3(BJ)": 9.4, "CCSD(T)": 9.2, "ωB97M-V in C-PCM": -3.1}, "energy_without_thermal_terms_by_ωB97M-V_kJ_per_mol": -73.6, "centre": "Si2", "centre's_charge": 1.18, "centre's_neighbours": [{"atoms": "Si2–Si5", "group": "SiH₃, which leaves", "length_ang": 2.358, "bond_order": 0.91, "charge": 0.28}, {"atoms": "Si2–O1", "group": "OH", "length_ang": 1.703, "bond_order": 0.68, "charge": -0.87, "hydrogen_bonds_accepted": 1, "angle_from_the_leaving_atom": 119}, {"atoms": "Si2–F3", "group": "F", "length_ang": 1.745, "bond_order": 0.45, "charge": -0.67, "hydrogen_bonds_accepted": 0, "angle_from_the_leaving_atom": 89}, {"atoms": "Si2–Si4", "group": "SiH₃", "length_ang": 2.356, "bond_order": 0.91, "charge": 0.31, "angle_from_the_leaving_atom": 122}, {"atoms": "Si2–F6", "group": "F", "length_ang": 1.812, "bond_order": 0.4, "charge": -0.65, "hydrogen_bonds_accepted": 1, "angle_from_the_leaving_atom": 91}]}, {"point": "saddle 2", "what": "Between the two ends of its descents, Si2–Si5 breaks.", "unstable_mode_per_cm": "102i", "that_mode_mostly_changes": ["Si2–Si5"], "free_energy_at_25_C_kJ_per_mol": {"ωB97M-V": 42.7, "PBE0-D3(BJ)": 47.9, "r²SCAN-D4": 40.3, "LC-ωPBE-D3(BJ)": 67.4, "CCSD(T)": 52.2, "ωB97M-V in C-PCM": 35.1}, "energy_without_thermal_terms_by_ωB97M-V_kJ_per_mol": -27.4, "centre": "Si2", "centre's_charge": 1.55, "centre's_neighbours": [{"atoms": "Si2–Si5", "group": "SiH₃, which leaves", "length_ang": 3.229, "bond_order": 0.21, "charge": -0.25}, {"atoms": "Si2–O1", "group": "OH", "length_ang": 1.636, "bond_order": 0.77, "charge": -0.9, "hydrogen_bonds_accepted": 1, "angle_from_the_leaving_atom": 92}, {"atoms": "Si2–F3", "group": "F", "length_ang": 1.647, "bond_order": 0.57, "charge": -0.61, "hydrogen_bonds_accepted": 0, "angle_from_the_leaving_atom": 167}, {"atoms": "Si2–Si4", "group": "SiH₃", "length_ang": 2.321, "bond_order": 0.93, "charge": 0.31, "angle_from_the_leaving_atom": 76}, {"atoms": "Si2–F6", "group": "F", "length_ang": 1.625, "bond_order": 0.61, "charge": -0.58, "hydrogen_bonds_accepted": 0, "angle_from_the_leaving_atom": 72}]}, {"point": "intermediate 2", "what": "an intermediate with the bond broken and a new group on the centre", "molecules": "Si₂H₄OF₂ + SiH₃⁻ + 3 H₂O", "free_energy_at_25_C_kJ_per_mol": {"ωB97M-V": 30.5, "PBE0-D3(BJ)": 34.1, "r²SCAN-D4": 26.5, "LC-ωPBE-D3(BJ)": 53.8, "CCSD(T)": 38.1, "ωB97M-V in C-PCM": 24.2}, "energy_without_thermal_terms_by_ωB97M-V_kJ_per_mol": -34.0, "centre": "Si2", "centre's_charge": 1.64, "centre's_neighbours": [{"atoms": "Si2–Si5", "group": "SiH₃, which leaves", "length_ang": 4.364, "bond_order": 0, "charge": -0.29}, {"atoms": "Si2–O1", "group": "OH", "length_ang": 1.606, "bond_order": 0.85, "charge": -0.94, "hydrogen_bonds_accepted": 0, "angle_from_the_leaving_atom": 76}, {"atoms": "Si2–F3", "group": "F", "length_ang": 1.621, "bond_order": 0.61, "charge": -0.59, "hydrogen_bonds_accepted": 0, "angle_from_the_leaving_atom": 177}, {"atoms": "Si2–Si4", "group": "SiH₃", "length_ang": 2.339, "bond_order": 0.92, "charge": 0.3, "angle_from_the_leaving_atom": 69}, {"atoms": "Si2–F6", "group": "F", "length_ang": 1.62, "bond_order": 0.61, "charge": -0.59, "hydrogen_bonds_accepted": 0, "angle_from_the_leaving_atom": 79}]}, {"point": "saddle 3", "what": "Between the two ends of its descents, H20 moves from O8 to Si5 and H21 moves from O1 to O8.", "unstable_mode_per_cm": "1182i", "that_mode_mostly_changes": ["O8–H20", "Si5–H20"], "free_energy_at_25_C_kJ_per_mol": {"ωB97M-V": 42.5, "PBE0-D3(BJ)": 43.8, "r²SCAN-D4": 27.5, "LC-ωPBE-D3(BJ)": 61.3, "CCSD(T)": 51.4, "ωB97M-V in C-PCM": 34.3}, "energy_without_thermal_terms_by_ωB97M-V_kJ_per_mol": -8.9, "centre": "Si2", "centre's_charge": 1.63, "centre's_neighbours": [{"atoms": "Si2–Si5", "group": "SiH₃, which leaves", "length_ang": 4.089, "bond_order": 0, "charge": -0.02}, {"atoms": "Si2–O1", "group": "OH", "length_ang": 1.608, "bond_order": 0.83, "charge": -0.95, "hydrogen_bonds_accepted": 1, "angle_from_the_leaving_atom": 84}, {"atoms": "Si2–F3", "group": "F", "length_ang": 1.619, "bond_order": 0.62, "charge": -0.58, "hydrogen_bonds_accepted": 0, "angle_from_the_leaving_atom": 65}, {"atoms": "Si2–Si4", "group": "SiH₃", "length_ang": 2.339, "bond_order": 0.91, "charge": 0.3, "angle_from_the_leaving_atom": 73}, {"atoms": "Si2–F6", "group": "F", "length_ang": 1.62, "bond_order": 0.62, "charge": -0.59, "hydrogen_bonds_accepted": 0, "angle_from_the_leaving_atom": 166}], "other_changing_bonds": [{"atoms": "O1–H21", "length_ang": 1.053, "bond_order": 0.6}, {"atoms": "Si5–H20", "length_ang": 1.856, "bond_order": 0.55}, {"atoms": "O8–H20", "length_ang": 1.234, "bond_order": 0.4}, {"atoms": "O8–H21", "length_ang": 1.459, "bond_order": 0.24}]}, {"point": "the products' complex", "molecules": "Si₂H₅O₂F₂⁻ + SiH₄ + 2 H₂O", "free_energy_at_25_C_kJ_per_mol": {"ωB97M-V": -114.5, "PBE0-D3(BJ)": -85.7, "r²SCAN-D4": -107.1, "LC-ωPBE-D3(BJ)": -93.8, "CCSD(T)": -106.4, "ωB97M-V in C-PCM": -120.0}, "energy_without_thermal_terms_by_ωB97M-V_kJ_per_mol": -183.3, "centre": "Si2", "centre's_charge": 1.59, "centre's_neighbours": [{"atoms": "Si2–Si5", "group": "SiH₄, which leaves", "length_ang": 4.326, "bond_order": 0, "charge": 0.57}, {"atoms": "Si2–O1", "group": "OH", "length_ang": 1.694, "bond_order": 0.67, "charge": -0.88, "hydrogen_bonds_accepted": 1}, {"atoms": "Si2–F3", "group": "F", "length_ang": 1.715, "bond_order": 0.47, "charge": -0.66, "hydrogen_bonds_accepted": 0}, {"atoms": "Si2–Si4", "group": "SiH₃", "length_ang": 2.35, "bond_order": 0.88, "charge": 0.27}, {"atoms": "Si2–F6", "group": "F", "length_ang": 1.764, "bond_order": 0.44, "charge": -0.66, "hydrogen_bonds_accepted": 0}, {"atoms": "Si2–O7", "group": "OH", "length_ang": 1.691, "bond_order": 0.68, "charge": -0.88, "hydrogen_bonds_accepted": 1}]}], "barrier": {"at_25_C_kJ_per_mol": {"ωB97M-V": 42.7, "PBE0-D3(BJ)": 47.9, "r²SCAN-D4": 40.3, "LC-ωPBE-D3(BJ)": 67.4, "CCSD(T)": 52.2, "ωB97M-V in C-PCM": 38.1}, "range_over_the_methods_kJ_per_mol": 29.3, "that_range_as_percent_of_ωB97M-V's_barrier": 69, "by_ωB97M-V_it_runs": "from the separate reactants to saddle 2", "its_parts_by_ωB97M-V_kJ_per_mol": {"energy_in_a_vacuum": -112.6, "the_continuum": 85.2, "zero_point_energy": 10.0, "thermal_enthalpy": -3.8, "minus_T_times_entropy": 63.9}, "the_same_rise_by_the_structures'_B3LYP-D4_kJ_per_mol": 70.3}, "rates": [{"celsius": 25, "barrier_by_ωB97M-V_kJ_per_mol": 42.7, "log10_of_the_rate_per_second_with_1_mol_per_L_of_etchant": {"ωB97M-V": 5.3, "PBE0-D3(BJ)": 4.4, "r²SCAN-D4": 5.7, "LC-ωPBE-D3(BJ)": 1.0, "CCSD(T)": 3.6, "ωB97M-V in C-PCM": 6.1}, "log10_of_the_dilute_rate_constant_from_the_separate_reactants_by_ωB97M-V_L_per_mol_s": 5.3}, {"celsius": 80, "barrier_by_ωB97M-V_kJ_per_mol": 53.9, "log10_of_the_rate_per_second_with_1_mol_per_L_of_etchant": {"ωB97M-V": 4.9, "PBE0-D3(BJ)": 4.1, "r²SCAN-D4": 5.2, "LC-ωPBE-D3(BJ)": 1.2, "CCSD(T)": 3.5, "ωB97M-V in C-PCM": 6.0}}], "no_reactants'_complex": "By ωB97M-V at 25 °C, the lowest that was found lies above both the separate reactants and a saddle or held point that leads on from it, so it's left out, and the path starts from the separate reactants.", "another_path": {"mechanism": "associative: the centre takes a new group, and the bond breaks afterwards", "points": ["saddle 1", "intermediate 1", {"point": "saddle 4", "what": "Between the two ends of its descents, Si2–Si5 breaks and H21 moves from O1 to Si5.", "unstable_mode_per_cm": "97i", "that_mode_mostly_changes": ["Si2–Si5", "Si5–H21"], "free_energy_at_25_C_kJ_per_mol": {"ωB97M-V": 43.3, "PBE0-D3(BJ)": 51.0, "r²SCAN-D4": 46.6, "LC-ωPBE-D3(BJ)": 68.5, "CCSD(T)": 48.8, "ωB97M-V in C-PCM": 37.5}, "energy_without_thermal_terms_by_ωB97M-V_kJ_per_mol": -20.3, "centre": "Si2", "centre's_charge": 1.58, "centre's_neighbours": [{"atoms": "Si2–Si5", "group": "SiH₃, which leaves", "length_ang": 3.405, "bond_order": 0.15, "charge": -0.27}, {"atoms": "Si2–O1", "group": "OH", "length_ang": 1.644, "bond_order": 0.74, "charge": -0.89, "hydrogen_bonds_accepted": 1, "angle_from_the_leaving_atom": 74}, {"atoms": "Si2–F3", "group": "F", "length_ang": 1.635, "bond_order": 0.59, "charge": -0.58, "hydrogen_bonds_accepted": 1, "angle_from_the_leaving_atom": 174}, {"atoms": "Si2–Si4", "group": "SiH₃", "length_ang": 2.326, "bond_order": 0.93, "charge": 0.32, "angle_from_the_leaving_atom": 74}, {"atoms": "Si2–F6", "group": "F", "length_ang": 1.618, "bond_order": 0.62, "charge": -0.58, "hydrogen_bonds_accepted": 0, "angle_from_the_leaving_atom": 84}], "other_changing_bonds": [{"atoms": "Si5–H21", "length_ang": 2.504, "bond_order": 0.09}]}, "the products' complex"], "barrier_at_25_C_kJ_per_mol": {"ωB97M-V": 43.3, "PBE0-D3(BJ)": 51.0, "r²SCAN-D4": 46.6, "LC-ωPBE-D3(BJ)": 68.5, "CCSD(T)": 48.8, "ωB97M-V in C-PCM": 40.5}}, "net_reaction": {"about": "That bond's reaction with the neutral reagent, between separate molecules in the continuum with no explicit water, each at 1 mol/L but for water, which is pure. Against eight measured equilibria, ωB97M-V's net reactions are 28 kJ/mol (109%) too favourable for the four in which HF replaces a borate's OH, and 6 (47%) off on average for the rest. Against the NBS tables (Wagman et al., J. Phys. Chem. Ref. Data 11, Suppl. 2, 1982), ωB97M-V in SMD hydrates a lone HF 14 kJ/mol (43%) too weakly, and a water 4 kJ/mol (16%) too strongly, which by itself makes the side with HF too high.", "smiles": "F + O[Si](F)([SiH3])[SiH3] >> O[Si](F)(F)[SiH3] + [SiH4]", "free_energy_at_25_C_kJ_per_mol": {"ωB97M-V": -162.2, "PBE0-D3(BJ)": -139.0, "r²SCAN-D4": -157.2, "LC-ωPBE-D3(BJ)": -146.5, "CCSD(T)": -158.1, "ωB97M-V in C-PCM": -164.0}, "energy_without_thermal_terms_by_ωB97M-V_kJ_per_mol": -154.2}, "starts_in_the_search": 8527, "series": ["Si(SiH₃)–SiH₃, with OH or F on the centre, in which what changes is the number of F groups on the centre", "Si(SiH₃)(OH)F–SiH₃ with each etchant"], "structures_ang": {"the separate cluster": ["O -1.925 -0.718 -0.104", "Si -0.412 -0.318 0.420", "F -0.240 -0.912 1.942", "Si 1.274 -1.347 -0.865", "Si -0.377 2.029 0.583", "H -2.116 -1.623 -0.398", "H 1.054 -2.817 -0.905", "H 1.236 -0.808 -2.249", "H 2.605 -1.066 -0.268", "H -0.542 2.619 -0.770", "H -1.482 2.493 1.462", "H 0.923 2.468 1.152"], "saddle 1": ["O -0.158 2.297 -0.589", "Si -0.084 0.840 -1.393", "F -0.179 1.502 -2.943", "Si -2.051 -0.438 -1.356", "Si 2.009 -0.206 -1.566", "F 0.078 -0.098 0.573", "O -1.034 1.780 2.076", "O -0.009 -2.700 1.204", "O 2.108 0.207 2.351", "H -0.407 2.263 0.358", "H -2.880 -0.098 -0.166", "H -1.738 -1.892 -1.288", "H -2.904 -0.230 -2.562", "H 2.945 0.275 -0.515", "H 1.867 -1.679 -1.407", "H 2.667 0.029 -2.884", "H -2.003 1.744 2.060", "H -0.741 0.922 1.694", "H -0.535 -3.124 0.511", "H 0.011 -1.749 0.947", "H 1.386 0.103 1.691", "H 1.651 0.253 3.203"], "intermediate 1": ["O -0.519 -1.498 0.507", "Si -1.190 0.055 0.313", "F -2.117 -0.540 -1.040", "Si -3.097 0.629 1.571", "Si -0.126 1.582 -1.136", "F -0.209 0.635 1.721", "O 1.079 -2.326 -1.554", "O 2.527 0.234 1.681", "O 3.105 -0.576 -0.937", "H 0.073 -1.561 1.272", "H -4.398 0.259 0.943", "H -3.070 -0.011 2.919", "H -3.144 2.102 1.810", "H -1.111 2.597 -1.615", "H 1.011 2.342 -0.544", "H 0.392 0.902 -2.359", "H 0.440 -2.069 -0.844", "H 0.633 -2.104 -2.384", "H 1.565 0.404 1.710", "H 2.706 -0.032 0.751", "H 2.385 -1.190 -1.225", "H 3.066 0.166 -1.560"], "saddle 2": ["O -0.398 0.427 -1.591", "Si 1.076 0.849 -1.019", "F 1.072 2.442 -1.439", "Si 1.467 0.836 1.269", "Si 1.806 -2.226 -0.359", "F 2.277 0.383 -2.010", "O -2.474 2.063 -0.589", "O -2.678 0.192 1.433", "O -1.564 -1.608 -0.338", "H -2.001 0.382 2.101", "H 2.780 0.224 1.579", "H 0.369 0.095 1.932", "H 1.477 2.225 1.829", "H 3.306 -2.048 -0.201", "H 1.809 -2.958 -1.695", "H 1.643 -3.444 0.547", "H -1.744 1.602 -1.057", "H -2.109 2.929 -0.350", "H -1.970 -1.051 0.373", "H -2.621 0.944 0.795", "H -0.840 -0.392 -1.222", "H -0.685 -1.867 0.011"], "intermediate 2": ["O 1.886 -1.832 0.032", "Si 1.586 -1.409 1.553", "F 3.009 -1.452 2.329", "Si 0.558 0.649 1.975", "Si -2.288 -1.134 -0.437", "F 0.775 -2.598 2.296", "O 1.233 1.988 -1.952", "O 0.697 -0.726 -1.964", "O -1.404 2.062 -1.239", "H 1.423 -1.389 -0.763", "H -0.911 0.532 1.838", "H 1.087 1.657 1.025", "H 0.904 1.049 3.363", "H -3.176 -2.132 -1.174", "H -3.350 -0.578 0.505", "H -1.654 -2.113 0.543", "H 1.775 2.177 -1.171", "H 0.300 2.128 -1.651", "H -0.241 -0.686 -1.636", "H 0.976 0.222 -2.006", "H -1.594 2.491 -0.390", "H -1.588 1.096 -1.076"], "saddle 3": ["O 1.075 0.892 1.374", "Si -0.468 0.856 1.828", "F -1.186 2.272 1.509", "Si -1.743 -0.941 1.043", "Si -1.238 1.543 -2.129", "F -0.455 0.831 3.447", "O 1.677 -2.083 -1.018", "O 1.513 0.612 -1.080", "O 2.157 -1.822 1.735", "H 2.198 1.183 -1.465", "H -1.274 -1.338 -0.304", "H -1.553 -2.073 1.986", "H -3.180 -0.574 1.001", "H -1.750 0.913 -3.406", "H -2.402 1.277 -1.200", "H -1.448 3.011 -2.431", "H 0.766 -2.383 -1.159", "H 1.634 -1.095 -1.125", "H 1.996 -2.021 0.785", "H 0.439 1.007 -1.540", "H 1.314 0.812 0.352", "H 1.928 -0.877 1.799"], "the products' complex": ["O -0.470 -0.936 -1.117", "Si -1.329 0.088 -0.076", "F -2.023 -1.295 0.665", "Si -3.409 0.983 -0.708", "Si 2.782 1.408 -0.330", "F -0.576 1.492 -0.835", "O -0.618 0.497 1.403", "O 1.022 -2.946 0.015", "O 1.120 -1.467 2.420", "H 0.096 -0.452 -1.736", "H -3.601 2.347 -0.132", "H -4.597 0.179 -0.301", "H -3.491 1.146 -2.189", "H 2.076 1.950 0.856", "H 4.245 1.433 -0.071", "H 2.488 2.246 -1.517", "H -0.102 1.316 1.359", "H 1.167 -2.045 1.628", "H 0.486 -2.251 -0.441", "H 1.871 -2.950 -0.452", "H 2.357 0.012 -0.579", "H 0.505 -0.755 2.139"], "saddle 4": ["O -1.452 -0.470 0.875", "Si -1.223 -0.478 -0.753", "F -0.848 -2.051 -0.993", "Si 0.444 0.818 -1.728", "Si -1.913 2.745 0.102", "F -2.635 -0.388 -1.539", "O 2.653 -1.153 0.990", "O 2.016 -2.843 -1.113", "O 0.464 -1.583 2.583", "H 2.254 -2.222 -0.385", "H -0.156 1.962 -2.453", "H 1.345 1.296 -0.652", "H 1.239 0.009 -2.694", "H -0.840 3.819 -0.016", "H -2.740 3.139 -1.114", "H -2.771 3.427 1.163", "H 2.640 -0.219 0.732", "H 1.884 -1.258 1.604", "H 0.467 -1.085 3.414", "H 1.054 -2.752 -1.193", "H -1.618 0.477 1.119", "H -0.264 -1.190 2.052"]}, "run_times": ["search by a learned potential (OrbMol-v2) plus a model of solvation, 3 runs (10 to 22 atoms): 73 to 1,250 s each on 16 vCPUs (Intel Xeon).", "convergence of saddles, with the descents to their ends, by B3LYP-D4 in C-PCM water, in PySCF, 4 runs (22 atoms): 354 to 577 s each on 8 vCPUs (AMD EPYC).", "relaxation of the lowest candidates by B3LYP-D4 in C-PCM water, in PySCF, 4 runs (22 atoms): 226 to 319 s each on 8 vCPUs (AMD EPYC, Intel Xeon).", "vibrations by B3LYP-D4 in C-PCM water, in PySCF, 8 runs (22 atoms): 358 to 856 s each on 16 vCPUs (AMD EPYC, Intel Xeon).", "relaxation of the lowest candidates by B3LYP-D4 in C-PCM water, in PySCF, 5 runs (2 to 12 atoms): 12 to 149 s each on 4 vCPUs (AMD EPYC, Intel Xeon).", "vibrations by B3LYP-D4 in C-PCM water, in PySCF, 5 runs (2 to 12 atoms): 7 to 212 s each on 4 vCPUs (AMD EPYC, Intel Xeon).", "search by a learned potential (OrbMol-v2) plus a model of solvation, 3 runs (2 to 9 atoms): 11 to 184 s each on 4 vCPUs (AMD EPYC).", "def2-TZVPD single points in PySCF, in four functionals in SMD water, and in ωB97M-V also in C-PCM and a vacuum, 13 runs (2 to 22 atoms): 11 to 557 s each on 4 vCPUs (AMD EPYC, Intel Xeon)."]}